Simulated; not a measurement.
{"formula": "K2HfBr6", "space_group": "P2_1/c", "property": "relaxed structure and formation energy", "method": {"name": "r²SCAN+rVV10", "program": "dft"}, "notes": ["A learned potential took the relaxation's first steps, and DFT finished it. No distortion of lower symmetry was looked for, except any that an order of spins or orbitals brings, so the crystal may be unstable against one.", "The values with spin–orbit coupling rest on a further run, with no atom moved. All the others leave it out.", "The hull is built from a list of measured and predicted phases of these elements, in the same method. Most of those were relaxed by a learned potential and then loosely by DFT, which in a few left the potential's cell as it was.", "In our tests the cohesive energies of 22 transition metals missed by 0.4 eV per atom on average, and a compound carries its elements' errors in proportion.", "A label such as Br1 counts that element's sites, in the structure's order.", "The formation energy is relative to bcc K, hcp Hf and solid Br₂.", "The gap of a halide in r²SCAN+rVV10 is typically 25 to 35% too narrow, by our tests.", "With spin–orbit coupling a gap in r²SCAN+rVV10 is usually too narrow, so it needn't be nearer the real one than the gap without."], "values": {"formation_energy_eV_per_atom": -1.827, "energy_above_hull_meV_per_atom": 0, "cohesive_energy_eV_per_atom": 3.76, "band_gap_eV": 3.75, "gap_is_direct": true, "least_direct_gap_eV": 3.75, "density_g_per_cm3": 4.24, "volume_Å3_per_atom": 32.02, "magnetic_order": "none", "formation_energy_with_spin_orbit_eV_per_atom": -1.823, "band_gap_with_spin_orbit_eV": 3.56, "least_direct_gap_with_spin_orbit_eV": 3.56, "dimensions_of_bonding": 3, "is_polar": false, "nearest_neighbours_Å": {"Hf–Br": 2.61, "K–Br": 3.27}, "neighbours": {"K": "9 Br (8 at 3.27 to 3.54 and 1 at 4.06 Å) [1 more Br at 4.44 Å]", "Hf": "6 Br (2 at 2.61 and 4 at 2.62 Å) [HfBr₆ octahedron]", "Br1": "1 Hf at 2.61 Å and 3 K (1 at 3.30, 1 at 3.32 and 1 at 4.06 Å)", "Br2": "1 Hf at 2.62 Å and 3 K (1 at 3.35, 1 at 3.49 and 1 at 3.53 Å)", "Br3": "1 Hf at 2.62 Å and 3 K (1 at 3.27, 1 at 3.45 and 1 at 3.54 Å)"}, "lowest_mixture_of_other_formulas": [{"formula": "KHf2Br9", "space_group": "P2/c", "share_of_atoms": 0.667, "formation_energy_eV_per_atom": -1.655, "structure_is_by_analogy": true}, {"formula": "KBr", "space_group": "Fm-3m", "share_of_atoms": 0.333, "formation_energy_eV_per_atom": -1.979, "structure_is_from": "the Materials Project"}], "energy_above_that_mixture_meV_per_atom": -64}, "structure": {"cell": {"a": 7.289, "b": 7.616, "c": 12.62, "beta": 124.66}, "sites": [["K", "4e", 0.2724, 0.0694, 0.7505], ["Hf", "2a", 0, 0, 0], ["Br", "4e", 0.1728, 0.0068, 0.2462], ["Br", "4e", 0.2257, 0.7138, 0.0335], ["Br", "4e", 0.3299, 0.1927, 0.0381]], "relaxed_in": "r²SCAN+rVV10", "before_relaxation": {"source": "a calculated one from the Alexandria database", "space_group": "P2_1/c", "cell": {"a": 7.617, "b": 8.216, "c": 12.749, "beta": 124.9}, "sites": [["K", "4e", 0.2756, 0.0854, 0.7515], ["Hf", "2a", 0, 0, 0], ["Br", "4e", 0.1529, 0.0165, 0.2433], ["Br", "4e", 0.2138, 0.7277, 0.0422], ["Br", "4e", 0.329, 0.1715, 0.0447]]}}, "notes_on_the_results": {"notes": ["An estimate puts this formula's other structure higher. It rests on a stored DFT result in the DFT code's r²SCAN, shifted by a fit to the scale of the DFT code's r²SCAN+rVV10. Only the shift depends on a structure that a learned potential relaxed.", "No moments survive from a start with parallel spins.", "The band gap is direct, at Γ."], "on_the_method": {"known_error": "On compounds with a large volume per atom in our tests, it missed measured formation enthalpies by 0.06 eV per atom and volumes by 1.7% on average. Its competing phases and elements may have used any of our builds. Put on one zero, their energies agreed within 0.13 meV per atom in nine of ten, but about one magnetic run in fifty ended in another state."}}, "run_times": {"relaxation_and_ground_state": ["The learned potential PET-MAD, first guess at the structure, which DFT may not use (18 atoms): 11 s on 4 vCPUs (AMD EPYC).", "r²SCAN+rVV10 single point, 3 runs (18 atoms): from 9 s (12 k-points) to 19 s (72 k-points) on 4 vCPUs (Intel Xeon 6975P-C), summing to 45 s.", "r²SCAN+rVV10 relaxation (18 atoms, 18 k-points, 5 steps): 29 s on 4 vCPUs (Intel Xeon Platinum 8488C).", "r²SCAN+rVV10 single point with band energies, 2 runs (18 atoms, 24 k-points): 25 s (bands at 53 k-points) and 40 s (bands at 27 k-points) on 4 vCPUs.", "r²SCAN+rVV10+SOC single point with band energies, 2 runs (18 atoms, 12 k-points): 19 s (bands at 12 k-points) and 24 s (with a search for the band edges over many further k-points) on 16 vCPUs (AMD EPYC).", "Together these used 21 vCPU-minutes."]}}